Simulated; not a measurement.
{"formula": "CaMnTi(PO4)3", "space_group": "Cc", "property": "phonon spectrum", "method": {"name": "harmonic phonons by finite displacements in r²SCAN+U", "program": "The DFT code for the forces and phonopy 4.13 for the interpolation, with our own scripts for the force constants and sums", "known_error": "In our tests of r²SCAN on magnetic insulators, mostly with a U, the highest optical frequency at Γ, without any longitudinal shift, was typically 1% from the measured one and at worst 35% (17 crystals), and the entropy, which lacks the spins' part, up to 22% too low (4)."}, "notes": ["The force constants are from frozen waves at 6 distinct wavevectors, on a superlattice that is at least 17 Å across.", "The LO–TO splitting is from Born charges and ε∞ found by perturbation theory with PBEsol+U, on the crystal as relaxed in PBEsol+U, with a U of 3.9 eV on Mn, so the longitudinal modes and the highest frequency are less sure than the rest.", "The optical frequencies at Γ are without the shift of the longitudinal modes.", "The sums over the modes are given whether or not the crystal survives to each temperature, and leave out anharmonicity, thermal expansion and the spins' part.", "An instability between the calculated wavevectors could be missed, as could a weak one to a uniform strain.", "The Debye temperature is that of a Debye spectrum with the same mean frequency, and can lie far from the usual one, which rests on the sound waves.", "The dispersion's lines are in the reciprocal axes of the conventional cell, and run from Γ up to the wave that doubles the primitive cell. A point with * is interpolated, which is least sure for the lowest branches, and can make a real mode imaginary. At ζ = 0 the longitudinal modes have their shift for that direction. Only the lowest and the highest modes are listed, and … stands for the rest.", "Wavevectors q are in the reciprocal axes of the conventional cell.", "The remaining notes are on the crystal's structure and ground state.", "In our tests on oxides, the gap in r²SCAN with a U missed measured ones by 0.5 eV on average, and was about as often too wide as too narrow.", "r²SCAN+U can choose the wrong magnetic order, or give one to a crystal that really has none.", "With a U, an order of the d orbitals can distort a crystal far more than it really does."], "caution": "Some of these results are doubtful; see the notes after them.", "values": {"has_imaginary_modes": false, "highest_frequency_cm-1": 1242, "optical_frequencies_at_gamma_cm-1": [38, 68, 76, 91, 93, 102, 115, 121, 126, 131, 141, 142, 151, 159, 168, 172, 176, 177, 179, 180, 190, 197, 198, 203, 212, 216, 224, 230, 234, 239, 239, 256, 258, 261, 270, 274, 274, 282, 299, 300, 305, 312, 316, 318, 346, 347, 356, 357, 360, 364, 372, 379, 389, 413, 422, 425, 428, 431, 435, 448, 449, 466, 467, 524, 524, 531, 532, 539, 544, 546, 548, 554, 558, 570, 575, 630, 643, 644, 664, 669, 691, 921, 928, 937, 939, 968, 972, 976, 989, 993, 1008, 1012, 1022, 1035, 1039, 1060, 1088, 1098, 1100, 1106, 1129, 1134, 1154, 1193, 1197], "highest_longitudinal_frequency_at_gamma_cm-1": 1242, "frequencies_at_zone_boundary_cm-1": {"q = (1, 0, 0)": [43, 69, 72, 75, 81, 94, 99, 103, 105, 110, 117, 119, 120, 130, 137, 139, 140, 157, 161, 167, 168, 182, 191, 196, 203, 207, 211, 219, 220, 229, 233, 233, 243, 249, 257, 260, 264, 267, 273, 291, 296, 303, 312, 313, 316, 323, 324, 327, 345, 347, 355, 362, 367, 376, 385, 399, 405, 418, 422, 431, 439, 440, 444, 460, 462, 471, 520, 524, 528, 537, 539, 547, 547, 551, 555, 568, 570, 573, 645, 649, 656, 659, 671, 676, 924, 934, 940, 949, 964, 983, 994, 996, 998, 998, 1025, 1030, 1033, 1054, 1072, 1080, 1102, 1106, 1112, 1128, 1141, 1174, 1190, 1230], "q = (0, 0, 1/2)": [50, 50, 72, 72, 80, 80, 85, 85, 107, 107, 126, 126, 136, 136, 142, 142, 165, 165, 169, 169, 180, 180, 192, 192, 204, 204, 209, 209, 225, 225, 234, 234, 243, 243, 262, 262, 266, 266, 269, 269, 284, 284, 306, 306, 319, 319, 329, 329, 337, 337, 350, 350, 391, 391, 394, 394, 416, 416, 436, 436, 441, 441, 444, 444, 477, 477, 531, 531, 534, 534, 544, 544, 552, 552, 564, 564, 568, 568, 651, 651, 656, 656, 673, 673, 924, 924, 935, 935, 976, 976, 991, 991, 1008, 1008, 1016, 1016, 1044, 1044, 1078, 1078, 1095, 1095, 1121, 1121, 1150, 1150, 1223, 1223], "q = (1/2, 1/2, 1/2)": [52, 67, 72, 80, 88, 91, 95, 100, 106, 112, 118, 120, 124, 128, 131, 134, 148, 149, 157, 162, 168, 169, 186, 194, 199, 208, 210, 214, 223, 231, 235, 242, 246, 252, 256, 263, 265, 269, 274, 282, 299, 302, 307, 310, 314, 317, 322, 327, 346, 356, 359, 365, 368, 372, 384, 396, 406, 416, 422, 433, 440, 442, 448, 453, 462, 473, 516, 527, 532, 535, 542, 547, 552, 553, 556, 560, 564, 582, 644, 649, 657, 664, 668, 673, 922, 932, 941, 949, 968, 979, 984, 995, 997, 1009, 1019, 1022, 1042, 1042, 1075, 1086, 1098, 1102, 1118, 1127, 1145, 1174, 1201, 1218], "q = (1, 0, 1/2)": [57, 57, 76, 76, 82, 82, 94, 94, 105, 105, 117, 117, 131, 131, 148, 148, 159, 159, 172, 172, 179, 179, 187, 187, 197, 197, 206, 206, 220, 220, 232, 232, 241, 241, 257, 257, 265, 265, 276, 276, 302, 302, 316, 316, 322, 322, 337, 337, 345, 345, 356, 356, 368, 368, 393, 393, 419, 419, 432, 432, 436, 436, 451, 451, 465, 465, 524, 524, 534, 534, 544, 544, 552, 552, 560, 560, 569, 569, 648, 648, 660, 660, 669, 669, 933, 933, 939, 939, 973, 973, 992, 992, 1005, 1005, 1022, 1022, 1042, 1042, 1080, 1080, 1098, 1098, 1128, 1128, 1169, 1169, 1199, 1199], "q = (1/2, 1/2, 0)": [62, 63, 70, 76, 77, 90, 95, 96, 103, 111, 116, 118, 125, 131, 139, 148, 155, 167, 174, 176, 177, 186, 188, 192, 194, 202, 204, 206, 214, 217, 229, 232, 237, 241, 257, 261, 265, 266, 271, 274, 304, 308, 311, 315, 324, 330, 332, 338, 341, 349, 356, 361, 362, 367, 395, 404, 419, 421, 425, 431, 440, 443, 444, 449, 462, 468, 521, 528, 532, 539, 541, 542, 548, 552, 556, 563, 570, 572, 642, 644, 652, 660, 671, 682, 925, 927, 948, 949, 967, 974, 992, 994, 1001, 1008, 1017, 1023, 1036, 1054, 1076, 1093, 1098, 1102, 1106, 1119, 1162, 1175, 1196, 1211]}, "dispersion_cm-1": {"(ζ, 0, 0)": {"ζ = 0": [0, 0, 0, 38, 68, 76, 91, 94, 102, 115, 121, 126, 131, 141, 148, 151, 159, "…", 1134, 1140, 1154, 1193, 1227], "ζ = 1/2*": [48, 57, 58, 71, 77, 93, 96, 99, 103, 116, 117, 118, 125, 133, 142, "…", 1131, 1139, 1167, 1192, 1228], "ζ = 1": [43, 69, 72, 75, 81, 94, 99, 103, 105, 110, 117, 119, 120, 130, 137, "…", 1128, 1141, 1174, 1190, 1230]}, "(0, ζ, 0)": {"ζ = 0": [0, 0, 0, 38, 68, 76, 91, 93, 102, 115, 121, 130, 133, 142, 142, 151, 159, "…", 1129, 1154, 1174, 1196, 1201], "ζ = 1/2*": [51, 55, 66, 73, 79, 84, 88, 91, 101, 105, 111, 124, 128, 140, 143, "…", 1115, 1160, 1181, 1191, 1212], "ζ = 1": [43, 69, 72, 75, 81, 94, 99, 103, 105, 110, 117, 119, 120, 130, 137, "…", 1128, 1141, 1174, 1190, 1230]}, "(0, 0, ζ)": {"ζ = 0": [0, 0, 0, 38, 68, 76, 91, 93, 102, 115, 121, 126, 131, 141, 143, 151, 159, "…", 1129, 1134, 1154, 1193, 1242], "ζ = 1/4*": [34, 37, 50, 69, 69, 87, 90, 91, 106, 107, 122, 122, 132, 133, 140, "…", 1125, 1132, 1163, 1200, 1238], "ζ = 1/2": [50, 50, 73, 73, 80, 80, 85, 85, 107, 107, 126, 126, 136, 136, 141, 141, 165, 165, 169, 169, 180, 180, 192, 192, 204, 204, 209, 209, 225, 225, "…", 1078, 1078, 1095, 1095, 1121, 1121, 1150, 1150, 1223, 1223]}}, "density_of_states": {"bin_width_cm-1": 100, "percent_of_modes": [7, 16, 15, 13, 10, 11, 6, 0, 0, 8, 8, 5, 1]}, "mean_frequency_cm-1": 485, "mean_frequency_by_element_cm-1": {"Ca": 191, "Mn": 287, "Ti": 328, "P": 643, "O": 499}, "debye_temperature_of_the_mean_frequency_K": 930, "widest_gap_cm-1": 230, "branch_groups": [{"branches": 66, "range_cm-1": [0, 479], "kinetic_energy_percent": {"O": 67}}, {"branches": 12, "range_cm-1": [516, 582], "kinetic_energy_percent": {"O": 61, "P": 33}}, {"branches": 6, "range_cm-1": [630, 691], "kinetic_energy_percent": {"O": 60, "P": 31}}, {"branches": 22, "range_cm-1": [921, 1181], "kinetic_energy_percent": {"O": 72, "P": 27}}, {"branches": 2, "range_cm-1": [1190, 1242], "kinetic_energy_percent": {"O": 64, "P": 35}}], "zero_point_energy_meV_per_atom": 90.1, "vibrational_free_energy_meV_per_atom": {"50 K": 90, "100 K": 89, "200 K": 81, "298 K": 67, "600 K": -8, "1000 K": -159}, "vibrational_entropy_J_per_K_mol_atoms": {"50 K": 1.2, "100 K": 4.2, "200 K": 10.9, "298 K": 16.7, "600 K": 30.1, "1000 K": 41.7}, "isochoric_heat_capacity_J_per_K_mol_atoms": {"50 K": 2.5, "100 K": 6.7, "200 K": 12.7, "298 K": 16.4, "600 K": 21.6, "1000 K": 23.6}, "isochoric_specific_heat_at_298_K_J_per_g_K": 0.69, "mean_on_site_force_constant_N_per_m": {"Ca": 112, "Mn": 342, "Ti": 383, "P": 987, "O": 346}, "rms_displacement_along_one_axis_at_298_K_Å": {"Ca": 0.108, "Mn": 0.075, "Ti": 0.069, "P": 0.071, "O": 0.113}, "rms_displacement_along_one_axis_at_0_K_Å": {"Ca": 0.054, "Mn": 0.039, "Ti": 0.039, "P": 0.04, "O": 0.063}, "rms_displacement_by_axis_at_298_K_Å": {"Ca": {"a": 0.123, "b": 0.122, "c": 0.088}, "Mn": {"a": 0.076, "b": 0.08, "c": 0.067}, "Ti": {"a": 0.071, "b": 0.071, "c": 0.066}, "P": {"a": 0.068, "b": 0.068, "c": 0.071}, "O": {"a": 0.114, "b": 0.116, "c": 0.108}}}, "structure": {"cell": {"a": 14.721, "b": 8.629, "c": 8.736, "beta": 123.98}, "sites": [["Ca", "4a", 0, 0.2443, 0], ["Mn", "4a", 0.1394, 0.2443, 0.4341], ["Ti", "4a", 0.3457, 0.2515, 0.0526], ["P", "4a", 0.0957, 0.3924, 0.7338], ["P", "4a", 0.2445, 0.0448, 0.2479], ["P", "4a", 0.3866, 0.3956, 0.7403], ["O", "4a", 0.0032, 0.3118, 0.7381], ["O", "4a", 0.083, 0.4335, 0.2304], ["O", "4a", 0.0902, 0.3471, 0.5607], ["O", "4a", 0.1673, 0.1537, 0.2646], ["O", "4a", 0.1719, 0.0385, 0.5678], ["O", "4a", 0.2027, 0.3343, 0.9118], ["O", "4a", 0.2834, 0.3355, 0.5692], ["O", "4a", 0.3079, 0.064, 0.917], ["O", "4a", 0.3319, 0.145, 0.2486], ["O", "4a", 0.3928, 0.3554, 0.9187], ["O", "4a", 0.393, 0.4255, 0.2392], ["O", "4a", 0.4836, 0.3268, 0.7438]], "relaxed_in": "r²SCAN+U (U = 1.7 eV on Mn and 1.4 eV on Ti)", "starting_structure": "a calculated one from the Materials Project"}, "ground_state": {"method": "r²SCAN+U", "program": "dft", "energy_above_hull_meV_per_atom": 15, "magnetic_order": "ferromagnetic"}, "notes_on_the_results": {"notes": ["The zone's boundary is listed only where a wave doubles the cell. The softest mode there has 63% of its kinetic energy on O, 20% on Ca and 12% on Mn. O moves furthest.", "The forces are those of its calculated ferromagnetic order at 0 K.", "Its d or f orbitals are ordered, and how its modes split depends on which of their states the search found.", "The remaining notes are on the crystal's structure and ground state.", "The crystal's relaxation began in space group R3c with 36 atoms in the primitive cell, and didn't keep that symmetry.", "The gap depends on the magnetic order: on the k-points of the final runs in r²SCAN+U, an order with opposed spins at +3.6 meV per Mn has a gap about 0.4 eV wider than the given order's."]}, "run_times": {"this_property": ["r²SCAN+U single point, 491 runs (spin-polarised): from 75 s (36 atoms, 128 k-points) to 14 min (72 atoms, 64 k-points) on 16 vCPUs, summing to 38 h.", "PBEsol+U single point, 2 runs (36 atoms, 24 k-points, spin-polarised): 75 to 78 s each on 4 vCPUs (Intel Xeon).", "PBEsol+U single point, 2 runs (36 atoms, spin-polarised): 35 s (128 k-points) and 72 s (96 k-points) on 16 vCPUs.", "PBEsol+U search for the lowest filling of the orbitals (36 atoms, 6 k-points, spin-polarised, light settings): 44 s on 4 vCPUs (Intel Xeon).", "PBEsol+U relaxation (36 atoms, 48 k-points, spin-polarised, 8 steps): 54 s on 16 vCPUs (Intel Xeon).", "PBEsol+U single point with band energies, 2 runs (36 atoms, 96 k-points, spin-polarised): 71 s (bands at 5 k-points) and 4.2 min (bands at 86 k-points) on 16 vCPUs (Intel Xeon).", "PBEsol+U DFPT permittivity and Born charges with their ground state (36 atoms, 48 k-points, further k-points of its own for the field's response, spin-polarised): 4.2 min on 16 vCPUs (Intel Xeon).", "phonopy, phonon spectrum and thermal properties from given force constants (36 atoms): 11 s on 4 vCPUs (AMD EPYC).", "phonopy, phonon density of states from given force constants (36 atoms): 5 s on 4 vCPUs (AMD EPYC).", "phonopy, phonon dispersion from given force constants (36 atoms): 2 s on 4 vCPUs (AMD EPYC).", "Together these used 615 vCPU-hours."]}}